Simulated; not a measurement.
{"series": "H beside an impurity on one Si site of 4H-SiC (at Si136) in a stack of nitrided SiO₂ on the polar faces of 4H-SiC, by the impurity", "what_changes": "the impurity", "about": "These values are gathered from the members' own records, and the series may have further members that aren't given here. A pair of members is compared in the methods that have both. The methods disagree on it if two put it in opposite orders, each by more than any stated margin, and it's otherwise too close to tell if one is within that margin. Signs are counted likewise. A percentage is null where the mean size is within the margin. Agreement between methods doesn't show that they're right.", "quantities": [{"quantity": "the binding energy against the free atoms or radicals, in eV, with the Fermi level at mid-gap in 4H-SiC", "methods_and_checks": ["Plane-wave PAW DFT, with waves that fade out about a cutoff of 510 eV and end at 561, the one k-point (¼, ¼, ¼) and 0.01 eV of Gaussian smearing. The meta-GGA r²SCAN and the screened hybrid HSE06 each relaxed all the atoms, at a fixed lattice. The learned potential PET-MAD proposed the forms. Each defect is in its lowest held charge, and a group such as OH is whole unless a note says otherwise. A layer's band edges are calculated apart, in the same functional on a k-mesh, and lined up by the potential at its inner atoms. They are the bulk material's, and lack a thin layer's confinement, though a monolayer's are those of the lone sheet. A crystal's have r²SCAN's shift from spin–orbit coupling, which nothing else has, and a glass's lie in the tails of its bands. Against 10 measured activation energies of H₂'s reaction with dangling bonds and of the H's loss, with zero-point terms, HSE06 was 0.35 eV off on average (16% of their size). That missed our marks, but beat predicting no change between like cases. The others' mean misses were: HISS 0.36 eV (17%), r²SCAN 0.39 eV (18%). At the Si and Ge of a channel, its barriers counted from H₂ in the gas were on average 0.33 eV too low (21%), and its energies to free an H atom 0.48 eV too high (18%). Some of the measured barriers count from H₂ dissolved in the oxide, which could move that first error by 0.1 eV (6%) either way. Those are all in Si, SiGe, SiC or SiO₂, and no other material's, passivant's or step's energy was checked. r²SCAN's anharmonic X–H stretches were on average 2.6% from 12 measured ones, some of them on free surfaces. That failed our check, as it did no better between like cases than predicting no change. Against 10 measured levels of dangling bonds at Si and SiC under SiO₂, HSE06 was 0.58 eV off on average (28% of the gap). That failed our check, as it did no better between like cases than predicting no change. On Si its +1/0 levels were on average 0.31 eV too low (28%), and its 0/−1 levels 0.13 eV too high (12%). On SiC those of a C adatom over a second-layer C, which may not be the measured centre, were 2.01 eV too high (62%). On the hollow site, which was tried afterwards, its +1/0 level was 0.43 eV too low (13%), and its 0/−1 level 0.92 eV too high (28%). Against 46 measured levels of main-group defects in bulk crystals, placed in the middle of such stacks' channels, HSE06 gave a value for 43, and was 0.13 eV off on average (7% of the gap). That missed our marks, but beat predicting no change between like cases. Against 24 measured levels of transition metals placed likewise, HSE06 was 0.18 eV off on average (13% of the gap). That passed our check. Against 9 measured levels in insulators, which are less surely assigned, HSE06 gave a value for 7, and was 0.54 eV off on average (8% of the insulator's calculated gap), mostly too low. That missed our marks, but beat predicting no change between like cases. Against 36 measured valence offsets at insulators, HSE06 was 0.73 eV off on average (36% of their size), mostly too low. That missed our marks, but beat predicting no change between like cases. HSE06's isotropic hyperfine couplings were a median of 22% from 9 measured ones. That missed our marks, but beat predicting no change between like cases."], "members": [{"member": "Al", "note": "At mid-gap HSE06 has the charge −1 when bare, and 0 with the passivant. Bare: In HSE06's charge 0 the unpaired carrier is diffuse, with 43% of its spin near the defect and at most 16% on any atom, and the level 0/−1 lies near or past a band edge. So that may be a shallow state which this small cell confines, and whose depth it can't give.", "HSE06": 1.85, "HISS": 1.99, "r²SCAN": 1.72}, {"member": "B", "note": "At mid-gap HSE06 has the charge −1 when bare, and 0 with the passivant. With the passivant: In HSE06's charge −1 the unpaired carrier is diffuse, with 51% of its spin near the defect and at most 19% on any atom, and the level 0/−1 lies near or past a band edge. So that may be a shallow state which this small cell confines, and whose depth it can't give.", "HSE06": 3.27, "HISS": 3.47, "r²SCAN": 3.2}, {"member": "C", "note": "At mid-gap HSE06 has the charge 0 when bare, and +1 with the passivant. In HSE06's charge +1 and 0 the passivant isn't bonded to C284, as it is in the rest. A level between the two sorts moves the passivant, which may have a barrier.", "HSE06": 2.77, "HISS": 2.89, "r²SCAN": 2.92}, {"member": "Ge", "note": "At mid-gap HSE06 has the charge 0 when bare, and +1 with the passivant.", "HSE06": 0.54, "HISS": 0.58, "r²SCAN": 0.53}, {"member": "La", "note": "At mid-gap HSE06 has the charge −1 when bare, and 0 with the passivant. Bare: In r²SCAN the search found a lower electronic state for charge +3, whose energy is given without a relaxation of its own. Bare: In charge +1 the atoms ended in different forms in HSE06 and r²SCAN, so part of their difference is one of structure.", "HSE06": 1.6, "HISS": 1.62, "r²SCAN": 1.51}, {"member": "N", "note": "In HSE06's charge 0, −1 and −2 the passivant isn't bonded to N284, as it is in the rest. A level between the two sorts moves the passivant, which may have a barrier. Bare: In HSE06 these atoms have left their sites in the clean stack, by up to 2.7 Å: in charge +1, 0 and −1, N284 and C122. The energies and levels of such a charge include that rearrangement. With the passivant: In HSE06 these atoms have left their sites in the clean stack, by up to 2.7 Å: in charge +2, +1, 0, −1 and −2, N284 and C122. The energies and levels of such a charge include that rearrangement. With the passivant: In charge +2 the atoms ended in different forms in HSE06 and r²SCAN, so part of their difference is one of structure.", "HSE06": 3.22, "HISS": 3.29, "r²SCAN": 3.18}, {"member": "P", "note": "At mid-gap HSE06 has the charge +1 when bare, and 0 with the passivant. In HSE06's charge +2 and 0 the passivant isn't bonded to P284, as it is in the rest. A level between the two sorts moves the passivant, which may have a barrier.", "HSE06": 0.75, "HISS": 0.63, "r²SCAN": 1.03}, {"member": "Sb", "note": "At mid-gap HSE06 has the charge +1 when bare, and 0 with the passivant.", "HSE06": 2.25, "HISS": 2.18, "r²SCAN": 2.57}, {"member": "Ti", "note": "At mid-gap HSE06 has the charge 0 when bare, and −1 with the passivant.", "HSE06": 1.98, "HISS": 1.96, "r²SCAN": 2.31}, {"member": "V", "HSE06": 1.51, "HISS": 1.74, "r²SCAN": 1.4}], "agreement": {"margin": 0.05, "all methods": {"on_each_member's_sign": {"agree": 10, "disagree": 0}, "on_each_pair's_order": {"agree": 41, "disagree": 1, "too_close_to_tell": 3}}, "HISS against HSE06": {"on_each_member's_sign": {"agree": 10, "disagree": 0}, "on_each_pair's_order": {"agree": 41, "disagree": 1, "too_close_to_tell": 3}, "mean_difference": 0.061, "mean_absolute_difference_as_percent_of_the_mean_size": 5.2, "mean_absolute_difference_in_changes_between_members_as_percent_of_their_mean_size": 12.3}, "r²SCAN against HSE06": {"on_each_member's_sign": {"agree": 10, "disagree": 0}, "on_each_pair's_order": {"agree": 44, "disagree": 0, "too_close_to_tell": 1}, "mean_difference": 0.063, "mean_absolute_difference_as_percent_of_the_mean_size": 7.8, "mean_absolute_difference_in_changes_between_members_as_percent_of_their_mean_size": 19.3}}}, {"quantity": "the energy that passivation takes up, in eV, with atoms exchanged with their elements and the Fermi level at mid-gap in 4H-SiC", "methods_and_checks": ["Plane-wave PAW DFT, with waves that fade out about a cutoff of 510 eV and end at 561, the one k-point (¼, ¼, ¼) and 0.01 eV of Gaussian smearing. The meta-GGA r²SCAN and the screened hybrid HSE06 each relaxed all the atoms, at a fixed lattice. The learned potential PET-MAD proposed the forms. Each defect is in its lowest held charge, and a group such as OH is whole unless a note says otherwise. A layer's band edges are calculated apart, in the same functional on a k-mesh, and lined up by the potential at its inner atoms. They are the bulk material's, and lack a thin layer's confinement, though a monolayer's are those of the lone sheet. A crystal's have r²SCAN's shift from spin–orbit coupling, which nothing else has, and a glass's lie in the tails of its bands. Against 10 measured activation energies of H₂'s reaction with dangling bonds and of the H's loss, with zero-point terms, HSE06 was 0.35 eV off on average (16% of their size). That missed our marks, but beat predicting no change between like cases. The others' mean misses were: HISS 0.36 eV (17%), r²SCAN 0.39 eV (18%). At the Si and Ge of a channel, its barriers counted from H₂ in the gas were on average 0.33 eV too low (21%), and its energies to free an H atom 0.48 eV too high (18%). Some of the measured barriers count from H₂ dissolved in the oxide, which could move that first error by 0.1 eV (6%) either way. Those are all in Si, SiGe, SiC or SiO₂, and no other material's, passivant's or step's energy was checked. r²SCAN's anharmonic X–H stretches were on average 2.6% from 12 measured ones, some of them on free surfaces. That failed our check, as it did no better between like cases than predicting no change. Against 10 measured levels of dangling bonds at Si and SiC under SiO₂, HSE06 was 0.58 eV off on average (28% of the gap). That failed our check, as it did no better between like cases than predicting no change. On Si its +1/0 levels were on average 0.31 eV too low (28%), and its 0/−1 levels 0.13 eV too high (12%). On SiC those of a C adatom over a second-layer C, which may not be the measured centre, were 2.01 eV too high (62%). On the hollow site, which was tried afterwards, its +1/0 level was 0.43 eV too low (13%), and its 0/−1 level 0.92 eV too high (28%). Against 46 measured levels of main-group defects in bulk crystals, placed in the middle of such stacks' channels, HSE06 gave a value for 43, and was 0.13 eV off on average (7% of the gap). That missed our marks, but beat predicting no change between like cases. Against 24 measured levels of transition metals placed likewise, HSE06 was 0.18 eV off on average (13% of the gap). That passed our check. Against 9 measured levels in insulators, which are less surely assigned, HSE06 gave a value for 7, and was 0.54 eV off on average (8% of the insulator's calculated gap), mostly too low. That missed our marks, but beat predicting no change between like cases. Against 36 measured valence offsets at insulators, HSE06 was 0.73 eV off on average (36% of their size), mostly too low. That missed our marks, but beat predicting no change between like cases. HSE06's isotropic hyperfine couplings were a median of 22% from 9 measured ones. That missed our marks, but beat predicting no change between like cases."], "members": [{"member": "Al", "note": "At mid-gap HSE06 has the charge −1 when bare, and 0 with the passivant. Bare: In HSE06's charge 0 the unpaired carrier is diffuse, with 43% of its spin near the defect and at most 16% on any atom, and the level 0/−1 lies near or past a band edge. So that may be a shallow state which this small cell confines, and whose depth it can't give.", "HSE06": 0.42, "HISS": 0.28, "r²SCAN": 0.62}, {"member": "B", "note": "At mid-gap HSE06 has the charge −1 when bare, and 0 with the passivant. With the passivant: In HSE06's charge −1 the unpaired carrier is diffuse, with 51% of its spin near the defect and at most 19% on any atom, and the level 0/−1 lies near or past a band edge. So that may be a shallow state which this small cell confines, and whose depth it can't give.", "HSE06": -1.01, "HISS": -1.21, "r²SCAN": -0.86}, {"member": "C", "note": "At mid-gap HSE06 has the charge 0 when bare, and +1 with the passivant. In HSE06's charge +1 and 0 the passivant isn't bonded to C284, as it is in the rest. A level between the two sorts moves the passivant, which may have a barrier.", "HSE06": -0.5, "HISS": -0.63, "r²SCAN": -0.58}, {"member": "Ge", "note": "At mid-gap HSE06 has the charge 0 when bare, and +1 with the passivant.", "HSE06": 1.72, "HISS": 1.68, "r²SCAN": 1.81}, {"member": "La", "note": "At mid-gap HSE06 has the charge −1 when bare, and 0 with the passivant. Bare: In r²SCAN the search found a lower electronic state for charge +3, whose energy is given without a relaxation of its own. Bare: In charge +1 the atoms ended in different forms in HSE06 and r²SCAN, so part of their difference is one of structure.", "HSE06": 0.66, "HISS": 0.64, "r²SCAN": 0.82}, {"member": "N", "note": "In HSE06's charge 0, −1 and −2 the passivant isn't bonded to N284, as it is in the rest. A level between the two sorts moves the passivant, which may have a barrier. Bare: In HSE06 these atoms have left their sites in the clean stack, by up to 2.7 Å: in charge +1, 0 and −1, N284 and C122. The energies and levels of such a charge include that rearrangement. With the passivant: In HSE06 these atoms have left their sites in the clean stack, by up to 2.7 Å: in charge +2, +1, 0, −1 and −2, N284 and C122. The energies and levels of such a charge include that rearrangement. With the passivant: In charge +2 the atoms ended in different forms in HSE06 and r²SCAN, so part of their difference is one of structure.", "HSE06": -0.96, "HISS": -1.02, "r²SCAN": -0.85}, {"member": "P", "note": "At mid-gap HSE06 has the charge +1 when bare, and 0 with the passivant. In HSE06's charge +2 and 0 the passivant isn't bonded to P284, as it is in the rest. A level between the two sorts moves the passivant, which may have a barrier.", "HSE06": 1.52, "HISS": 1.63, "r²SCAN": 1.3}, {"member": "Sb", "note": "At mid-gap HSE06 has the charge +1 when bare, and 0 with the passivant.", "HSE06": 0.02, "HISS": 0.09, "r²SCAN": -0.24}, {"member": "Ti", "note": "At mid-gap HSE06 has the charge 0 when bare, and −1 with the passivant.", "HSE06": 0.29, "HISS": 0.3, "r²SCAN": 0.03}, {"member": "V", "HSE06": 0.75, "HISS": 0.52, "r²SCAN": 0.93}], "agreement": {"margin": 0.05, "all methods": {"on_each_member's_sign": {"agree": 8, "disagree": 1, "too_close_to_tell": 1}, "on_each_pair's_order": {"agree": 41, "disagree": 1, "too_close_to_tell": 3}}, "HISS against HSE06": {"on_each_member's_sign": {"agree": 9, "disagree": 0, "too_close_to_tell": 1}, "on_each_pair's_order": {"agree": 41, "disagree": 1, "too_close_to_tell": 3}, "mean_difference": -0.063, "mean_absolute_difference_as_percent_of_the_mean_size": 12.9, "mean_absolute_difference_in_changes_between_members_as_percent_of_their_mean_size": 12.0}, "r²SCAN against HSE06": {"on_each_member's_sign": {"agree": 8, "disagree": 0, "too_close_to_tell": 2}, "on_each_pair's_order": {"agree": 44, "disagree": 0, "too_close_to_tell": 1}, "mean_difference": 0.007, "mean_absolute_difference_as_percent_of_the_mean_size": 21.8, "mean_absolute_difference_in_changes_between_members_as_percent_of_their_mean_size": 19.6}}}, {"quantity": "the level 0/−1 with the passivant, in eV over the valence edge of 4H-SiC", "methods_and_checks": ["Plane-wave PAW DFT, with waves that fade out about a cutoff of 510 eV and end at 561, the one k-point (¼, ¼, ¼) and 0.01 eV of Gaussian smearing. The meta-GGA r²SCAN and the screened hybrid HSE06 each relaxed all the atoms, at a fixed lattice. The learned potential PET-MAD proposed the forms. Each defect is in its lowest held charge, and a group such as OH is whole unless a note says otherwise. A layer's band edges are calculated apart, in the same functional on a k-mesh, and lined up by the potential at its inner atoms. They are the bulk material's, and lack a thin layer's confinement, though a monolayer's are those of the lone sheet. A crystal's have r²SCAN's shift from spin–orbit coupling, which nothing else has, and a glass's lie in the tails of its bands. Against 10 measured activation energies of H₂'s reaction with dangling bonds and of the H's loss, with zero-point terms, HSE06 was 0.35 eV off on average (16% of their size). That missed our marks, but beat predicting no change between like cases. The others' mean misses were: HISS 0.36 eV (17%), r²SCAN 0.39 eV (18%). At the Si and Ge of a channel, its barriers counted from H₂ in the gas were on average 0.33 eV too low (21%), and its energies to free an H atom 0.48 eV too high (18%). Some of the measured barriers count from H₂ dissolved in the oxide, which could move that first error by 0.1 eV (6%) either way. Those are all in Si, SiGe, SiC or SiO₂, and no other material's, passivant's or step's energy was checked. r²SCAN's anharmonic X–H stretches were on average 2.6% from 12 measured ones, some of them on free surfaces. That failed our check, as it did no better between like cases than predicting no change. Against 10 measured levels of dangling bonds at Si and SiC under SiO₂, HSE06 was 0.58 eV off on average (28% of the gap). That failed our check, as it did no better between like cases than predicting no change. On Si its +1/0 levels were on average 0.31 eV too low (28%), and its 0/−1 levels 0.13 eV too high (12%). On SiC those of a C adatom over a second-layer C, which may not be the measured centre, were 2.01 eV too high (62%). On the hollow site, which was tried afterwards, its +1/0 level was 0.43 eV too low (13%), and its 0/−1 level 0.92 eV too high (28%). Against 46 measured levels of main-group defects in bulk crystals, placed in the middle of such stacks' channels, HSE06 gave a value for 43, and was 0.13 eV off on average (7% of the gap). That missed our marks, but beat predicting no change between like cases. Against 24 measured levels of transition metals placed likewise, HSE06 was 0.18 eV off on average (13% of the gap). That passed our check. Against 9 measured levels in insulators, which are less surely assigned, HSE06 gave a value for 7, and was 0.54 eV off on average (8% of the insulator's calculated gap), mostly too low. That missed our marks, but beat predicting no change between like cases. Against 36 measured valence offsets at insulators, HSE06 was 0.73 eV off on average (36% of their size), mostly too low. That missed our marks, but beat predicting no change between like cases. HSE06's isotropic hyperfine couplings were a median of 22% from 9 measured ones. That missed our marks, but beat predicting no change between like cases."], "members": [{"member": "B", "note": "With the passivant: In HSE06's charge −1 the unpaired carrier is diffuse, with 51% of its spin near the defect and at most 19% on any atom, and the level 0/−1 lies near or past a band edge. So that may be a shallow state which this small cell confines, and whose depth it can't give.", "HSE06": 3.51, "HISS": 4.08, "TASK": 3.31, "r²SCAN": 2.97}, {"member": "C", "note": "In HSE06's charge +1 and 0 the passivant isn't bonded to C284, as it is in the rest. A level between the two sorts moves the passivant, which may have a barrier.", "HSE06": 1.98, "HISS": 2.36, "TASK": 1.65, "r²SCAN": 1.59}, {"member": "Ge", "note": "In HSE06 these two charges are never the lowest together.", "HSE06": 1.85, "HISS": 2.26, "TASK": 1.64, "r²SCAN": 1.58}, {"member": "La", "note": "Bare: In r²SCAN the search found a lower electronic state for charge +3, whose energy is given without a relaxation of its own. Bare: In charge +1 the atoms ended in different forms in HSE06 and r²SCAN, so part of their difference is one of structure.", "HSE06": 2.43, "HISS": 2.67, "TASK": 2.11, "r²SCAN": 1.88}, {"member": "N", "note": "In HSE06's charge 0, −1 and −2 the passivant isn't bonded to N284, as it is in the rest. A level between the two sorts moves the passivant, which may have a barrier. Bare: In HSE06 these atoms have left their sites in the clean stack, by up to 2.7 Å: in charge +1, 0 and −1, N284 and C122. The energies and levels of such a charge include that rearrangement. With the passivant: In HSE06 these atoms have left their sites in the clean stack, by up to 2.7 Å: in charge +2, +1, 0, −1 and −2, N284 and C122. The energies and levels of such a charge include that rearrangement. With the passivant: In charge +2 the atoms ended in different forms in HSE06 and r²SCAN, so part of their difference is one of structure.", "HSE06": 3.19, "HISS": 3.52, "TASK": 2.62, "r²SCAN": 2.53}, {"member": "Ti", "note": "In HSE06 these two charges are never the lowest together.", "HSE06": 1.3, "HISS": 1.84, "TASK": 0.87, "r²SCAN": 0.93}, {"member": "V", "HSE06": 2.25, "HISS": 2.91, "TASK": 1.87, "r²SCAN": 1.71}], "agreement": {"margin": 0.05, "HISS against HSE06": {"on_each_member's_sign": {"agree": 7, "disagree": 0}, "on_each_pair's_order": {"agree": 20, "disagree": 1}, "mean_difference": 0.447, "mean_absolute_difference_as_percent_of_the_mean_size": 19.0, "mean_absolute_difference_in_changes_between_members_as_percent_of_their_mean_size": 19.5}, "TASK against HSE06": {"on_each_member's_sign": {"agree": 7, "disagree": 0}, "on_each_pair's_order": {"agree": 20, "disagree": 0, "too_close_to_tell": 1}, "mean_difference": -0.349, "mean_absolute_difference_as_percent_of_the_mean_size": 14.8, "mean_absolute_difference_in_changes_between_members_as_percent_of_their_mean_size": 16.5}, "r²SCAN against HSE06": {"on_each_member's_sign": {"agree": 7, "disagree": 0}, "on_each_pair's_order": {"agree": 20, "disagree": 0, "too_close_to_tell": 1}, "mean_difference": -0.474, "mean_absolute_difference_as_percent_of_the_mean_size": 20.1, "mean_absolute_difference_in_changes_between_members_as_percent_of_their_mean_size": 17.2}}}, {"quantity": "the level +1/0 with the passivant, in eV over the valence edge of 4H-SiC", "methods_and_checks": ["Plane-wave PAW DFT, with waves that fade out about a cutoff of 510 eV and end at 561, the one k-point (¼, ¼, ¼) and 0.01 eV of Gaussian smearing. The meta-GGA r²SCAN and the screened hybrid HSE06 each relaxed all the atoms, at a fixed lattice. The learned potential PET-MAD proposed the forms. Each defect is in its lowest held charge, and a group such as OH is whole unless a note says otherwise. A layer's band edges are calculated apart, in the same functional on a k-mesh, and lined up by the potential at its inner atoms. They are the bulk material's, and lack a thin layer's confinement, though a monolayer's are those of the lone sheet. A crystal's have r²SCAN's shift from spin–orbit coupling, which nothing else has, and a glass's lie in the tails of its bands. Against 10 measured activation energies of H₂'s reaction with dangling bonds and of the H's loss, with zero-point terms, HSE06 was 0.35 eV off on average (16% of their size). That missed our marks, but beat predicting no change between like cases. The others' mean misses were: HISS 0.36 eV (17%), r²SCAN 0.39 eV (18%). At the Si and Ge of a channel, its barriers counted from H₂ in the gas were on average 0.33 eV too low (21%), and its energies to free an H atom 0.48 eV too high (18%). Some of the measured barriers count from H₂ dissolved in the oxide, which could move that first error by 0.1 eV (6%) either way. Those are all in Si, SiGe, SiC or SiO₂, and no other material's, passivant's or step's energy was checked. r²SCAN's anharmonic X–H stretches were on average 2.6% from 12 measured ones, some of them on free surfaces. That failed our check, as it did no better between like cases than predicting no change. Against 10 measured levels of dangling bonds at Si and SiC under SiO₂, HSE06 was 0.58 eV off on average (28% of the gap). That failed our check, as it did no better between like cases than predicting no change. On Si its +1/0 levels were on average 0.31 eV too low (28%), and its 0/−1 levels 0.13 eV too high (12%). On SiC those of a C adatom over a second-layer C, which may not be the measured centre, were 2.01 eV too high (62%). On the hollow site, which was tried afterwards, its +1/0 level was 0.43 eV too low (13%), and its 0/−1 level 0.92 eV too high (28%). Against 46 measured levels of main-group defects in bulk crystals, placed in the middle of such stacks' channels, HSE06 gave a value for 43, and was 0.13 eV off on average (7% of the gap). That missed our marks, but beat predicting no change between like cases. Against 24 measured levels of transition metals placed likewise, HSE06 was 0.18 eV off on average (13% of the gap). That passed our check. Against 9 measured levels in insulators, which are less surely assigned, HSE06 gave a value for 7, and was 0.54 eV off on average (8% of the insulator's calculated gap), mostly too low. That missed our marks, but beat predicting no change between like cases. Against 36 measured valence offsets at insulators, HSE06 was 0.73 eV off on average (36% of their size), mostly too low. That missed our marks, but beat predicting no change between like cases. HSE06's isotropic hyperfine couplings were a median of 22% from 9 measured ones. That missed our marks, but beat predicting no change between like cases."], "members": [{"member": "C", "note": "In HSE06's charge +1 and 0 the passivant isn't bonded to C284, as it is in the rest. A level between the two sorts moves the passivant, which may have a barrier.", "HSE06": 1.59, "HISS": 1.8, "TASK": 1.3, "r²SCAN": 1.18}, {"member": "Ge", "note": "In HSE06 these two charges are never the lowest together.", "HSE06": 2.22, "HISS": 2.59, "TASK": 1.9, "r²SCAN": 1.73}, {"member": "La", "note": "Bare: In r²SCAN the search found a lower electronic state for charge +3, whose energy is given without a relaxation of its own. Bare: In charge +1 the atoms ended in different forms in HSE06 and r²SCAN, so part of their difference is one of structure.", "HSE06": 0.78, "HISS": 0.98, "TASK": 0.48, "r²SCAN": 0.55}, {"member": "N", "note": "In HSE06 these two charges are never the lowest together. In HSE06's charge 0, −1 and −2 the passivant isn't bonded to N284, as it is in the rest. A level between the two sorts moves the passivant, which may have a barrier. Bare: In HSE06 these atoms have left their sites in the clean stack, by up to 2.7 Å: in charge +1, 0 and −1, N284 and C122. The energies and levels of such a charge include that rearrangement. With the passivant: In HSE06 these atoms have left their sites in the clean stack, by up to 2.7 Å: in charge +2, +1, 0, −1 and −2, N284 and C122. The energies and levels of such a charge include that rearrangement. With the passivant: In charge +2 the atoms ended in different forms in HSE06 and r²SCAN, so part of their difference is one of structure.", "HSE06": 0.53, "HISS": 0.77, "TASK": 0.16, "r²SCAN": 0.17}, {"member": "P", "note": "In HSE06's charge +2 and 0 the passivant isn't bonded to P284, as it is in the rest. A level between the two sorts moves the passivant, which may have a barrier.", "HSE06": 1.49, "HISS": 1.85, "TASK": 1.24, "r²SCAN": 1.16}, {"member": "Sb", "note": "In HSE06 these two charges are never the lowest together.", "HSE06": 1.02, "HISS": 1.54, "TASK": 0.59, "r²SCAN": 0.65}, {"member": "Ti", "note": "In HSE06 these two charges are never the lowest together.", "HSE06": 1.61, "HISS": 1.91, "TASK": 1.1, "r²SCAN": 1.06}, {"member": "V", "HSE06": 1.31, "HISS": 1.3, "TASK": 1.1, "r²SCAN": 1.12}], "agreement": {"margin": 0.05, "HISS against HSE06": {"on_each_member's_sign": {"agree": 8, "disagree": 0}, "on_each_pair's_order": {"agree": 25, "disagree": 1, "too_close_to_tell": 2}, "mean_difference": 0.274, "mean_absolute_difference_as_percent_of_the_mean_size": 20.9, "mean_absolute_difference_in_changes_between_members_as_percent_of_their_mean_size": 28.4}, "TASK against HSE06": {"on_each_member's_sign": {"agree": 8, "disagree": 0}, "on_each_pair's_order": {"agree": 25, "disagree": 1, "too_close_to_tell": 2}, "mean_difference": -0.335, "mean_absolute_difference_as_percent_of_the_mean_size": 25.4, "mean_absolute_difference_in_changes_between_members_as_percent_of_their_mean_size": 18.2}, "r²SCAN against HSE06": {"on_each_member's_sign": {"agree": 8, "disagree": 0}, "on_each_pair's_order": {"agree": 23, "disagree": 2, "too_close_to_tell": 3}, "mean_difference": -0.366, "mean_absolute_difference_as_percent_of_the_mean_size": 27.8, "mean_absolute_difference_in_changes_between_members_as_percent_of_their_mean_size": 22.8}}}, {"quantity": "the level +1/−1 with the passivant, in eV over the valence edge of 4H-SiC", "methods_and_checks": ["Plane-wave PAW DFT, with waves that fade out about a cutoff of 510 eV and end at 561, the one k-point (¼, ¼, ¼) and 0.01 eV of Gaussian smearing. The meta-GGA r²SCAN and the screened hybrid HSE06 each relaxed all the atoms, at a fixed lattice. The learned potential PET-MAD proposed the forms. Each defect is in its lowest held charge, and a group such as OH is whole unless a note says otherwise. A layer's band edges are calculated apart, in the same functional on a k-mesh, and lined up by the potential at its inner atoms. They are the bulk material's, and lack a thin layer's confinement, though a monolayer's are those of the lone sheet. A crystal's have r²SCAN's shift from spin–orbit coupling, which nothing else has, and a glass's lie in the tails of its bands. Against 10 measured activation energies of H₂'s reaction with dangling bonds and of the H's loss, with zero-point terms, HSE06 was 0.35 eV off on average (16% of their size). That missed our marks, but beat predicting no change between like cases. The others' mean misses were: HISS 0.36 eV (17%), r²SCAN 0.39 eV (18%). At the Si and Ge of a channel, its barriers counted from H₂ in the gas were on average 0.33 eV too low (21%), and its energies to free an H atom 0.48 eV too high (18%). Some of the measured barriers count from H₂ dissolved in the oxide, which could move that first error by 0.1 eV (6%) either way. Those are all in Si, SiGe, SiC or SiO₂, and no other material's, passivant's or step's energy was checked. r²SCAN's anharmonic X–H stretches were on average 2.6% from 12 measured ones, some of them on free surfaces. That failed our check, as it did no better between like cases than predicting no change. Against 10 measured levels of dangling bonds at Si and SiC under SiO₂, HSE06 was 0.58 eV off on average (28% of the gap). That failed our check, as it did no better between like cases than predicting no change. On Si its +1/0 levels were on average 0.31 eV too low (28%), and its 0/−1 levels 0.13 eV too high (12%). On SiC those of a C adatom over a second-layer C, which may not be the measured centre, were 2.01 eV too high (62%). On the hollow site, which was tried afterwards, its +1/0 level was 0.43 eV too low (13%), and its 0/−1 level 0.92 eV too high (28%). Against 46 measured levels of main-group defects in bulk crystals, placed in the middle of such stacks' channels, HSE06 gave a value for 43, and was 0.13 eV off on average (7% of the gap). That missed our marks, but beat predicting no change between like cases. Against 24 measured levels of transition metals placed likewise, HSE06 was 0.18 eV off on average (13% of the gap). That passed our check. Against 9 measured levels in insulators, which are less surely assigned, HSE06 gave a value for 7, and was 0.54 eV off on average (8% of the insulator's calculated gap), mostly too low. That missed our marks, but beat predicting no change between like cases. Against 36 measured valence offsets at insulators, HSE06 was 0.73 eV off on average (36% of their size), mostly too low. That missed our marks, but beat predicting no change between like cases. HSE06's isotropic hyperfine couplings were a median of 22% from 9 measured ones. That missed our marks, but beat predicting no change between like cases."], "members": [{"member": "Ge", "HSE06": 2.03, "HISS": 2.43, "TASK": 1.77, "r²SCAN": 1.65}, {"member": "Ti", "HSE06": 1.46, "HISS": 1.88, "TASK": 0.99, "r²SCAN": 1.0}], "agreement": {"margin": 0.05, "HISS against HSE06": {"on_each_member's_sign": {"agree": 2, "disagree": 0}, "on_each_pair's_order": {"agree": 1, "disagree": 0}, "mean_difference": 0.41, "mean_absolute_difference_as_percent_of_the_mean_size": 23.5, "mean_absolute_difference_in_changes_between_members_as_percent_of_their_mean_size": 3.5}, "TASK against HSE06": {"on_each_member's_sign": {"agree": 2, "disagree": 0}, "on_each_pair's_order": {"agree": 1, "disagree": 0}, "mean_difference": -0.365, "mean_absolute_difference_as_percent_of_the_mean_size": 20.9, "mean_absolute_difference_in_changes_between_members_as_percent_of_their_mean_size": 36.8}, "r²SCAN against HSE06": {"on_each_member's_sign": {"agree": 2, "disagree": 0}, "on_each_pair's_order": {"agree": 1, "disagree": 0}, "mean_difference": -0.42, "mean_absolute_difference_as_percent_of_the_mean_size": 24.1, "mean_absolute_difference_in_changes_between_members_as_percent_of_their_mean_size": 14.0}}}, {"quantity": "the level +2/+1 with the passivant, in eV over the valence edge of 4H-SiC", "methods_and_checks": ["Plane-wave PAW DFT, with waves that fade out about a cutoff of 510 eV and end at 561, the one k-point (¼, ¼, ¼) and 0.01 eV of Gaussian smearing. The meta-GGA r²SCAN and the screened hybrid HSE06 each relaxed all the atoms, at a fixed lattice. The learned potential PET-MAD proposed the forms. Each defect is in its lowest held charge, and a group such as OH is whole unless a note says otherwise. A layer's band edges are calculated apart, in the same functional on a k-mesh, and lined up by the potential at its inner atoms. They are the bulk material's, and lack a thin layer's confinement, though a monolayer's are those of the lone sheet. A crystal's have r²SCAN's shift from spin–orbit coupling, which nothing else has, and a glass's lie in the tails of its bands. Against 10 measured activation energies of H₂'s reaction with dangling bonds and of the H's loss, with zero-point terms, HSE06 was 0.35 eV off on average (16% of their size). That missed our marks, but beat predicting no change between like cases. The others' mean misses were: HISS 0.36 eV (17%), r²SCAN 0.39 eV (18%). At the Si and Ge of a channel, its barriers counted from H₂ in the gas were on average 0.33 eV too low (21%), and its energies to free an H atom 0.48 eV too high (18%). Some of the measured barriers count from H₂ dissolved in the oxide, which could move that first error by 0.1 eV (6%) either way. Those are all in Si, SiGe, SiC or SiO₂, and no other material's, passivant's or step's energy was checked. r²SCAN's anharmonic X–H stretches were on average 2.6% from 12 measured ones, some of them on free surfaces. That failed our check, as it did no better between like cases than predicting no change. Against 10 measured levels of dangling bonds at Si and SiC under SiO₂, HSE06 was 0.58 eV off on average (28% of the gap). That failed our check, as it did no better between like cases than predicting no change. On Si its +1/0 levels were on average 0.31 eV too low (28%), and its 0/−1 levels 0.13 eV too high (12%). On SiC those of a C adatom over a second-layer C, which may not be the measured centre, were 2.01 eV too high (62%). On the hollow site, which was tried afterwards, its +1/0 level was 0.43 eV too low (13%), and its 0/−1 level 0.92 eV too high (28%). Against 46 measured levels of main-group defects in bulk crystals, placed in the middle of such stacks' channels, HSE06 gave a value for 43, and was 0.13 eV off on average (7% of the gap). That missed our marks, but beat predicting no change between like cases. Against 24 measured levels of transition metals placed likewise, HSE06 was 0.18 eV off on average (13% of the gap). That passed our check. Against 9 measured levels in insulators, which are less surely assigned, HSE06 gave a value for 7, and was 0.54 eV off on average (8% of the insulator's calculated gap), mostly too low. That missed our marks, but beat predicting no change between like cases. Against 36 measured valence offsets at insulators, HSE06 was 0.73 eV off on average (36% of their size), mostly too low. That missed our marks, but beat predicting no change between like cases. HSE06's isotropic hyperfine couplings were a median of 22% from 9 measured ones. That missed our marks, but beat predicting no change between like cases."], "members": [{"member": "La", "note": "Bare: In r²SCAN the search found a lower electronic state for charge +3, whose energy is given without a relaxation of its own. Bare: In charge +1 the atoms ended in different forms in HSE06 and r²SCAN, so part of their difference is one of structure.", "HSE06": 0.0, "HISS": 0.32, "TASK": -0.34, "r²SCAN": -0.28}, {"member": "N", "note": "In HSE06 these two charges are never the lowest together. In HSE06's charge 0, −1 and −2 the passivant isn't bonded to N284, as it is in the rest. A level between the two sorts moves the passivant, which may have a barrier. Bare: In HSE06 these atoms have left their sites in the clean stack, by up to 2.7 Å: in charge +1, 0 and −1, N284 and C122. The energies and levels of such a charge include that rearrangement. With the passivant: In HSE06 these atoms have left their sites in the clean stack, by up to 2.7 Å: in charge +2, +1, 0, −1 and −2, N284 and C122. The energies and levels of such a charge include that rearrangement. With the passivant: In charge +2 the atoms ended in different forms in HSE06 and r²SCAN, so part of their difference is one of structure.", "HSE06": 0.75, "HISS": 0.91, "TASK": 0.46, "r²SCAN": 0.56}, {"member": "P", "note": "In HSE06's charge +2 and 0 the passivant isn't bonded to P284, as it is in the rest. A level between the two sorts moves the passivant, which may have a barrier.", "HSE06": 0.85, "HISS": 1.16, "TASK": 0.33, "r²SCAN": 0.33}, {"member": "Sb", "note": "In HSE06 these two charges are never the lowest together.", "HSE06": 1.17, "HISS": 1.45, "TASK": 0.66, "r²SCAN": 0.64}, {"member": "V", "HSE06": 0.68, "HISS": 0.6, "TASK": 0.61, "r²SCAN": 0.59}], "agreement": {"margin": 0.05, "HISS against HSE06": {"on_each_member's_sign": {"agree": 4, "disagree": 0, "too_close_to_tell": 1}, "on_each_pair's_order": {"agree": 10, "disagree": 0}, "mean_difference": 0.198, "mean_absolute_difference_as_percent_of_the_mean_size": 33.3, "mean_absolute_difference_in_changes_between_members_as_percent_of_their_mean_size": 37.8}, "TASK against HSE06": {"on_each_member's_sign": {"agree": 4, "disagree": 0, "too_close_to_tell": 1}, "on_each_pair's_order": {"agree": 6, "disagree": 3, "too_close_to_tell": 1}, "mean_difference": -0.346, "mean_absolute_difference_as_percent_of_the_mean_size": 50.1, "mean_absolute_difference_in_changes_between_members_as_percent_of_their_mean_size": 44.6}, "r²SCAN against HSE06": {"on_each_member's_sign": {"agree": 4, "disagree": 0, "too_close_to_tell": 1}, "on_each_pair's_order": {"agree": 6, "disagree": 2, "too_close_to_tell": 2}, "mean_difference": -0.322, "mean_absolute_difference_as_percent_of_the_mean_size": 46.7, "mean_absolute_difference_in_changes_between_members_as_percent_of_their_mean_size": 48.2}}}, {"quantity": "the level −1/−2 with the passivant, in eV over the valence edge of 4H-SiC", "methods_and_checks": ["Plane-wave PAW DFT, with waves that fade out about a cutoff of 510 eV and end at 561, the one k-point (¼, ¼, ¼) and 0.01 eV of Gaussian smearing. The meta-GGA r²SCAN and the screened hybrid HSE06 each relaxed all the atoms, at a fixed lattice. The learned potential PET-MAD proposed the forms. Each defect is in its lowest held charge, and a group such as OH is whole unless a note says otherwise. A layer's band edges are calculated apart, in the same functional on a k-mesh, and lined up by the potential at its inner atoms. They are the bulk material's, and lack a thin layer's confinement, though a monolayer's are those of the lone sheet. A crystal's have r²SCAN's shift from spin–orbit coupling, which nothing else has, and a glass's lie in the tails of its bands. Against 10 measured activation energies of H₂'s reaction with dangling bonds and of the H's loss, with zero-point terms, HSE06 was 0.35 eV off on average (16% of their size). That missed our marks, but beat predicting no change between like cases. The others' mean misses were: HISS 0.36 eV (17%), r²SCAN 0.39 eV (18%). At the Si and Ge of a channel, its barriers counted from H₂ in the gas were on average 0.33 eV too low (21%), and its energies to free an H atom 0.48 eV too high (18%). Some of the measured barriers count from H₂ dissolved in the oxide, which could move that first error by 0.1 eV (6%) either way. Those are all in Si, SiGe, SiC or SiO₂, and no other material's, passivant's or step's energy was checked. r²SCAN's anharmonic X–H stretches were on average 2.6% from 12 measured ones, some of them on free surfaces. That failed our check, as it did no better between like cases than predicting no change. Against 10 measured levels of dangling bonds at Si and SiC under SiO₂, HSE06 was 0.58 eV off on average (28% of the gap). That failed our check, as it did no better between like cases than predicting no change. On Si its +1/0 levels were on average 0.31 eV too low (28%), and its 0/−1 levels 0.13 eV too high (12%). On SiC those of a C adatom over a second-layer C, which may not be the measured centre, were 2.01 eV too high (62%). On the hollow site, which was tried afterwards, its +1/0 level was 0.43 eV too low (13%), and its 0/−1 level 0.92 eV too high (28%). Against 46 measured levels of main-group defects in bulk crystals, placed in the middle of such stacks' channels, HSE06 gave a value for 43, and was 0.13 eV off on average (7% of the gap). That missed our marks, but beat predicting no change between like cases. Against 24 measured levels of transition metals placed likewise, HSE06 was 0.18 eV off on average (13% of the gap). That passed our check. Against 9 measured levels in insulators, which are less surely assigned, HSE06 gave a value for 7, and was 0.54 eV off on average (8% of the insulator's calculated gap), mostly too low. That missed our marks, but beat predicting no change between like cases. Against 36 measured valence offsets at insulators, HSE06 was 0.73 eV off on average (36% of their size), mostly too low. That missed our marks, but beat predicting no change between like cases. HSE06's isotropic hyperfine couplings were a median of 22% from 9 measured ones. That missed our marks, but beat predicting no change between like cases."], "members": [{"member": "La", "note": "Bare: In r²SCAN the search found a lower electronic state for charge +3, whose energy is given without a relaxation of its own. Bare: In charge +1 the atoms ended in different forms in HSE06 and r²SCAN, so part of their difference is one of structure.", "HSE06": 3.18, "HISS": 3.69, "TASK": 3.0, "r²SCAN": 2.73}, {"member": "N", "note": "In HSE06's charge 0, −1 and −2 the passivant isn't bonded to N284, as it is in the rest. A level between the two sorts moves the passivant, which may have a barrier. Bare: In HSE06 these atoms have left their sites in the clean stack, by up to 2.7 Å: in charge +1, 0 and −1, N284 and C122. The energies and levels of such a charge include that rearrangement. With the passivant: In HSE06 these atoms have left their sites in the clean stack, by up to 2.7 Å: in charge +2, +1, 0, −1 and −2, N284 and C122. The energies and levels of such a charge include that rearrangement. With the passivant: In charge +2 the atoms ended in different forms in HSE06 and r²SCAN, so part of their difference is one of structure.", "HSE06": 3.34, "HISS": 3.84, "TASK": 2.97, "r²SCAN": 2.97}, {"member": "Ti", "HSE06": 3.03, "HISS": 3.13, "TASK": 3.01, "r²SCAN": 2.81}, {"member": "V", "HSE06": 2.33, "HISS": 2.46, "TASK": 2.18, "r²SCAN": 2.1}], "agreement": {"margin": 0.05, "HISS against HSE06": {"on_each_member's_sign": {"agree": 4, "disagree": 0}, "on_each_pair's_order": {"agree": 6, "disagree": 0}, "mean_difference": 0.31, "mean_absolute_difference_as_percent_of_the_mean_size": 10.4, "mean_absolute_difference_in_changes_between_members_as_percent_of_their_mean_size": 50.3}, "TASK against HSE06": {"on_each_member's_sign": {"agree": 4, "disagree": 0}, "on_each_pair's_order": {"agree": 3, "disagree": 0, "too_close_to_tell": 3}, "mean_difference": -0.18, "mean_absolute_difference_as_percent_of_the_mean_size": 6.1, "mean_absolute_difference_in_changes_between_members_as_percent_of_their_mean_size": 34.0}, "r²SCAN against HSE06": {"on_each_member's_sign": {"agree": 4, "disagree": 0}, "on_each_pair's_order": {"agree": 5, "disagree": 1}, "mean_difference": -0.317, "mean_absolute_difference_as_percent_of_the_mean_size": 10.7, "mean_absolute_difference_in_changes_between_members_as_percent_of_their_mean_size": 26.1}}}, {"quantity": "the level +2/0 with the passivant, in eV over the valence edge of 4H-SiC", "methods_and_checks": ["Plane-wave PAW DFT, with waves that fade out about a cutoff of 510 eV and end at 561, the one k-point (¼, ¼, ¼) and 0.01 eV of Gaussian smearing. The meta-GGA r²SCAN and the screened hybrid HSE06 each relaxed all the atoms, at a fixed lattice. The learned potential PET-MAD proposed the forms. Each defect is in its lowest held charge, and a group such as OH is whole unless a note says otherwise. A layer's band edges are calculated apart, in the same functional on a k-mesh, and lined up by the potential at its inner atoms. They are the bulk material's, and lack a thin layer's confinement, though a monolayer's are those of the lone sheet. A crystal's have r²SCAN's shift from spin–orbit coupling, which nothing else has, and a glass's lie in the tails of its bands. Against 10 measured activation energies of H₂'s reaction with dangling bonds and of the H's loss, with zero-point terms, HSE06 was 0.35 eV off on average (16% of their size). That missed our marks, but beat predicting no change between like cases. The others' mean misses were: HISS 0.36 eV (17%), r²SCAN 0.39 eV (18%). At the Si and Ge of a channel, its barriers counted from H₂ in the gas were on average 0.33 eV too low (21%), and its energies to free an H atom 0.48 eV too high (18%). Some of the measured barriers count from H₂ dissolved in the oxide, which could move that first error by 0.1 eV (6%) either way. Those are all in Si, SiGe, SiC or SiO₂, and no other material's, passivant's or step's energy was checked. r²SCAN's anharmonic X–H stretches were on average 2.6% from 12 measured ones, some of them on free surfaces. That failed our check, as it did no better between like cases than predicting no change. Against 10 measured levels of dangling bonds at Si and SiC under SiO₂, HSE06 was 0.58 eV off on average (28% of the gap). That failed our check, as it did no better between like cases than predicting no change. On Si its +1/0 levels were on average 0.31 eV too low (28%), and its 0/−1 levels 0.13 eV too high (12%). On SiC those of a C adatom over a second-layer C, which may not be the measured centre, were 2.01 eV too high (62%). On the hollow site, which was tried afterwards, its +1/0 level was 0.43 eV too low (13%), and its 0/−1 level 0.92 eV too high (28%). Against 46 measured levels of main-group defects in bulk crystals, placed in the middle of such stacks' channels, HSE06 gave a value for 43, and was 0.13 eV off on average (7% of the gap). That missed our marks, but beat predicting no change between like cases. Against 24 measured levels of transition metals placed likewise, HSE06 was 0.18 eV off on average (13% of the gap). That passed our check. Against 9 measured levels in insulators, which are less surely assigned, HSE06 gave a value for 7, and was 0.54 eV off on average (8% of the insulator's calculated gap), mostly too low. That missed our marks, but beat predicting no change between like cases. Against 36 measured valence offsets at insulators, HSE06 was 0.73 eV off on average (36% of their size), mostly too low. That missed our marks, but beat predicting no change between like cases. HSE06's isotropic hyperfine couplings were a median of 22% from 9 measured ones. That missed our marks, but beat predicting no change between like cases."], "members": [{"member": "N", "note": "In HSE06's charge 0, −1 and −2 the passivant isn't bonded to N284, as it is in the rest. A level between the two sorts moves the passivant, which may have a barrier. Bare: In HSE06 these atoms have left their sites in the clean stack, by up to 2.7 Å: in charge +1, 0 and −1, N284 and C122. The energies and levels of such a charge include that rearrangement. With the passivant: In HSE06 these atoms have left their sites in the clean stack, by up to 2.7 Å: in charge +2, +1, 0, −1 and −2, N284 and C122. The energies and levels of such a charge include that rearrangement. With the passivant: In charge +2 the atoms ended in different forms in HSE06 and r²SCAN, so part of their difference is one of structure.", "HSE06": 0.64, "HISS": 0.84, "TASK": 0.31, "r²SCAN": 0.37}, {"member": "Sb", "HSE06": 1.1, "HISS": 1.49, "TASK": 0.63, "r²SCAN": 0.65}], "agreement": {"margin": 0.05, "HISS against HSE06": {"on_each_member's_sign": {"agree": 2, "disagree": 0}, "on_each_pair's_order": {"agree": 1, "disagree": 0}, "mean_difference": 0.295, "mean_absolute_difference_as_percent_of_the_mean_size": 33.9, "mean_absolute_difference_in_changes_between_members_as_percent_of_their_mean_size": 41.3}, "TASK against HSE06": {"on_each_member's_sign": {"agree": 2, "disagree": 0}, "on_each_pair's_order": {"agree": 1, "disagree": 0}, "mean_difference": -0.4, "mean_absolute_difference_as_percent_of_the_mean_size": 46.0, "mean_absolute_difference_in_changes_between_members_as_percent_of_their_mean_size": 30.4}, "r²SCAN against HSE06": {"on_each_member's_sign": {"agree": 2, "disagree": 0}, "on_each_pair's_order": {"agree": 1, "disagree": 0}, "mean_difference": -0.36, "mean_absolute_difference_as_percent_of_the_mean_size": 41.4, "mean_absolute_difference_in_changes_between_members_as_percent_of_their_mean_size": 39.1}}}]}